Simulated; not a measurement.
{"formula": "RbKAs2S4", "space_group": "C2", "property": "electric field gradients and quadrupole couplings", "method": {"name": "r²SCAN+rVV10", "program": "dft", "known_error": "In our tests on 74 crystals, 83 quadrupole couplings of various elements lay typically 10% from the measured ones, and within 25% four times in five, though small ones can be far off."}, "notes": ["The gradients are for atoms at rest. Vzz is the tensor's principal value of largest size. A coupling is the size of eQVzz/h, for the isotope's tabulated quadrupole moment Q (Stone, IAEA, INDC(NDS)-0833, 2021). A site's number counts its element's sites in the structure's order.", "The remaining notes are on the crystal's structure and ground state.", "The gap in r²SCAN+rVV10 is typically 20 to 30% too narrow, by our tests."], "caution": "Some of these results are doubtful; see the notes after them.", "values": {"sites": {"Rb": {"Vzz_1e21_V_per_m2": 4.24, "asymmetry": 0.3, "isotope": "87Rb", "quadrupole_coupling_size_MHz": 13.7, "highest_NQR_line_MHz": 6.94}, "K": {"Vzz_1e21_V_per_m2": 1.46, "asymmetry": 0.27, "isotope": "39K", "quadrupole_coupling_size_MHz": 2.13, "highest_NQR_line_MHz": 1.08}, "As1": {"Vzz_1e21_V_per_m2": -17.4, "asymmetry": 0.85, "Vzz_axis": "along b", "isotope": "75As", "quadrupole_coupling_size_MHz": 131, "highest_NQR_line_MHz": 73.1}, "As2": {"Vzz_1e21_V_per_m2": -17.5, "asymmetry": 0.85, "Vzz_axis": "along b", "isotope": "75As", "quadrupole_coupling_size_MHz": 132, "highest_NQR_line_MHz": 73.4}, "S1": {"Vzz_1e21_V_per_m2": 14.1, "asymmetry": 0.8, "isotope": "33S", "quadrupole_coupling_size_MHz": 23.6, "highest_NQR_line_MHz": 13.0}, "S2": {"Vzz_1e21_V_per_m2": 14.3, "asymmetry": 0.91, "isotope": "33S", "quadrupole_coupling_size_MHz": 24.0, "highest_NQR_line_MHz": 13.6}}}, "structure": {"cell": {"a": 8.429, "b": 9.695, "c": 6.498, "beta": 118.7}, "sites": [["Rb", "2a", 0, 0, 0], ["K", "2b", 0, 0.6909, 0.5], ["As", "2a", 0, 0.4158, 0], ["As", "2b", 0, 0.2736, 0.5], ["S", "4c", 0.196, 0.4126, 0.4579], ["S", "4c", 0.1977, 0.2773, 0.9606]], "relaxed_in": "r²SCAN+rVV10", "starting_structure": "a calculated one from the Open Quantum Materials Database"}, "ground_state": {"method": "r²SCAN+rVV10", "program": "dft", "energy_above_hull_meV_per_atom": 44, "magnetic_order": "none"}, "notes_on_the_results": {"notes": ["By Löwdin's projections, As1's p orbital along the axis of Vzz holds 1.08 electrons, and the two across it 0.82 each on average; As2's p orbital along the axis of Vzz holds 1.08 electrons, and the two across it 0.82 each on average. These counts move charge from anions to cations, so they compare only between sites with like neighbours, and to about 0.03 electron. In our tests such counts followed large changes of a gradient, but not always those of about 10%.", "Where the asymmetry is near 1, Vzz's sign and axis say little."]}, "run_times": {"this_property": ["r²SCAN+rVV10 single point with electric field gradients (8 atoms, 175 k-points): 24 s on 4 vCPUs (Intel Xeon).", "r²SCAN+rVV10 single point (8 atoms, 175 k-points): 46 s on 4 vCPUs (Intel Xeon).", "Together these used 4.7 vCPU-minutes."]}}